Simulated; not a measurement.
{"formula": "Cu3CoO6", "space_group": "Cmmm", "property": "electric field gradients and quadrupole couplings", "method": {"name": "r²SCAN+U (U = 2.3 eV on Co)", "program": "dft", "known_error": "In our tests on 74 crystals, none a known magnet or with a U, 83 quadrupole couplings lay typically 10% from the measured ones, but small ones can be far off, and in four salts with nearly degenerate d orbitals Fe's Mössbauer splittings were mostly 1.6 to 3 times too large."}, "notes": ["The gradients are for atoms at rest. Vzz is the tensor's principal value of largest size. A coupling is the size of eQVzz/h, for the isotope's tabulated quadrupole moment Q (Stone, IAEA, INDC(NDS)-0833, 2021). A site's number counts its element's sites in the structure's order.", "The gradients are those of the magnetic state, whose order, uneven filling of the orbitals or slight distortion can give a site a gradient or an asymmetry that the structure's symmetry forbids. Where it makes a site's atoms differ, the largest is given. An NQR line leaves out the hyperfine field of that order, which would split it.", "The remaining notes are on the crystal's structure and ground state.", "r²SCAN+U can choose the wrong magnetic order, or give one to a crystal that really has none."], "caution": "Some of these results are doubtful; see the notes after them.", "values": {"sites": {"Cu1": {"Vzz_1e21_V_per_m2": -3.58, "asymmetry": 0.16, "Vzz_axis": "along c", "isotope": "63Cu", "quadrupole_coupling_size_MHz": 19.1, "highest_NQR_line_MHz": 9.57}, "Cu2": {"Vzz_1e21_V_per_m2": -1.45, "asymmetry": 0.33, "Vzz_axis": "at 72° to its shortest bond (to O)", "isotope": "63Cu", "quadrupole_coupling_size_MHz": 7.72, "highest_NQR_line_MHz": 3.93}, "Co": {"Vzz_1e21_V_per_m2": 7.7, "asymmetry": 0.56, "isotope": "59Co", "quadrupole_coupling_size_MHz": 78.2, "highest_NQR_line_MHz": 16.2}, "O1": {"Vzz_1e21_V_per_m2": 1.76, "asymmetry": 0.92, "isotope": "17O", "quadrupole_coupling_size_MHz": 1.09, "highest_NQR_line_MHz": 0.291}, "O2": {"Vzz_1e21_V_per_m2": -9.38, "asymmetry": 0.53, "isotope": "17O", "quadrupole_coupling_size_MHz": 5.81, "highest_NQR_line_MHz": 1.66}}}, "structure": {"cell": {"a": 6.942, "b": 9.499, "c": 2.959}, "sites": [["Cu", "2a", 0, 0, 0], ["Cu", "4f", 0.25, 0.25, 0.5], ["Co", "2b", 0.5, 0, 0], ["O", "4j", 0, 0.365, 0.5], ["O", "8p", 0.1909, 0.1279, 0]], "relaxed_in": "r²SCAN+U (U = 2.3 eV on Co)", "starting_structure": "a calculated one from the Alexandria database"}, "ground_state": {"method": "r²SCAN+U", "program": "dft", "energy_above_hull_meV_per_atom": 87, "magnetic_order": "ferrimagnetic"}, "notes_on_the_results": {"notes": ["By Löwdin's projections, Cu1's d orbitals hold 9.15 electrons, and dxy + dx²−y² − (dxz + dyz)/2 − dz² is −0.61, with z along the axis of Vzz; Cu2's d orbitals hold 9.04 electrons, and dxy + dx²−y² − (dxz + dyz)/2 − dz² is −0.07, with z along the axis of Vzz. These counts move charge from anions to cations, so they compare only between sites with like neighbours, and to about 0.03 electron. A positive imbalance makes Vzz more positive, but uneven p orbitals, which aren't counted, often outweigh it.", "At Co, O1 and O2, a coarser mesh of k-points may change the gradient by up to a quarter, or by 0.04 × 10²¹ V/m² where it is small.", "Where the asymmetry is near 1, Vzz's sign and axis say little.", "The remaining notes are on the crystal's structure and ground state.", "One compound that might be among its lowest competing phases, Cu₅Co₁₉O₃₂ (structure by analogy, space group R3m, with 56 atoms in its primitive cell), went uncalculated, so the energy above the hull may be too low.", "The electrons with a U may settle in several states, and this is the lowest that a search found in this cell.", "The crystal comes out as a metal with its U, which suits insulators: a U favours moments, and an order of charges or orbitals that would open a gap can be missed."]}, "run_times": {"this_property": ["r²SCAN+U single point with electric field gradients, 2 runs (10 atoms, spin-polarised): 2.0 min (1,782 k-points) and 3.2 min (4,032 k-points) on 16 vCPUs (Intel Xeon).", "r²SCAN+U single point (10 atoms, 882 k-points, spin-polarised): 38 s on 16 vCPUs (Intel Xeon).", "Together these used 93 vCPU-minutes."]}}